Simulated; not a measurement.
{"formula": "Sc6SnSe3", "space_group": "P2_1/m", "property": "orbital make-up of the electronic states", "method": {"name": "r²SCAN, with Löwdin's projections of the states", "program": "our DFT code", "known_error": "In our tests on 61 crystals, our DFT code and VASP agreed within 0.05 eV on a centre and 1 point on a share nine times in ten, but another choice of orbitals often changes a share by 10 to 60% of itself, and typically moves a centre by 0.1 eV, or by 0.3 for an early metal's d and 0.7 for a metal's p."}, "notes": ["Our DFT code projects the states on free atoms' orbitals, made orthogonal by Löwdin's method, and our own script averages over energy, so counts and shares are approximate.", "A shell's centre is the mean energy of the middle 80% of its filled states, over all its element's atoms, and its marks are the means around their 10% and 90% points. Its count includes its share of the bonds, so a formally empty shell has one too.", "Energies are from the Fermi level, and states are counted down to −17 eV. A shell may have gaps between its marks, so its centre is a mean and needn't be a level. Weight in a distant band can pull a mark far out, and the centre too.", "Densities of states are of both spins, and are converged to about 5%, except beside narrow peaks and in dips. Those at the Fermi level are averaged over about 0.1 eV, so beside a steep edge they take in its tail.", "The rest of the states lies in shells that aren't named, such as most elements' outer s, or in no orbital, as between the atoms. Most metals' empty p shells aren't projected on, so their neighbours' counts and shares take in part of that weight.", "The d shell of Sc is wide enough to take in part of the neighbours' states, so its weight in the filled states and at the Fermi level can be too high.", "These states are calculated without spin–orbit coupling, which would split Se 4p and Sn 5p."], "caution": "The crystal's structure or ground state is in some doubt; see the notes after the results.", "values": {"filled_shells": {"Sc 3d": {"electrons_per_atom": 2.0, "centre_eV": -1.92, "lower_mark_eV": -6.5, "upper_mark_eV": -0.2}, "Sn 5s": {"electrons_per_atom": 1.4, "centre_eV": -7.84, "lower_mark_eV": -8.5, "upper_mark_eV": -5.7}, "Sn 5p": {"electrons_per_atom": 3.4, "centre_eV": -2.36, "lower_mark_eV": -4.4, "upper_mark_eV": -1.2}, "Se 4p": {"electrons_per_atom": 4.7, "centre_eV": -5.02, "lower_mark_eV": -6.1, "upper_mark_eV": -4.0}}, "states_at_the_fermi_level_per_eV_per_atom": 0.7, "mean_states_per_eV_per_atom_in_ranges_from_the_fermi_level": {"−1.5 to 0 eV": 0.58, "−0.3 to 0 eV": 0.71, "0 to 0.3 eV": 0.67, "0 to 1.5 eV": 0.87}, "shares_at_the_fermi_level_percent": {"Sc 3d": 85, "Se 4p": 2, "Sn 5p": 2, "the rest": 10}, "states_at_the_fermi_level_per_eV_per_atom_of_its_element": {"Sc 3d": 0.99, "Sn 5s": 0.007, "Sn 5p": 0.14, "Se 4p": 0.052}}, "structure": {"cell": {"a": 11.207, "b": 3.891, "c": 11.488, "beta": 116.19}, "sites": [["Sc", "2e", 0.0572, 0.25, 0.4182], ["Sc", "2e", 0.1387, 0.25, 0.991], ["Sc", "2e", 0.4078, 0.25, 0.5405], ["Sc", "2e", 0.5739, 0.25, 0.916], ["Sc", "2e", 0.7112, 0.25, 0.2769], ["Sc", "2e", 0.7832, 0.25, 0.7546], ["Sn", "2e", 0.4203, 0.25, 0.2702], ["Se", "2e", 0.0257, 0.25, 0.1635], ["Se", "2e", 0.3265, 0.25, 0.9004], ["Se", "2e", 0.7704, 0.25, 0.5246]], "relaxed_in": "r²SCAN", "starting_structure": "a calculated one from the Alexandria database"}, "ground_state": {"method": "r²SCAN", "program": "our DFT code", "energy_above_hull_meV_per_atom": 98, "magnetic_order": "ferrimagnetic", "kind_of_order_is_decided_in_this_method": false}, "notes_on_the_results": {"notes": ["Within 1.5 eV of the Fermi level the density of states, per eV and atom and averaged over about 0.1 eV, is highest (1.29) at the upper end of that range. Within 1.5 eV of the Fermi level it is lowest (0.064) at the lower end of that range.", "The remaining notes are on the crystal's structure and ground state.", "The magnetic order is undecided, since the lowest states are too close to rank with confidence. DFT often gives a metal weak moments that the real one lacks, so this one's may not be real."]}, "run_times": {"this_property": ["Our DFT code, r²SCAN single point with density of states (40 atoms, 80 k-points, 441-point k-mesh for the density of states, spin-polarised): 35 min on 16 vCPUs (Intel Xeon)."]}}